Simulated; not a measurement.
{"material": "Hf₂Cu on GaN(0001)", "family": "contacts to nitride semiconductors", "design": {"semiconductor": "GaN", "face": "(0001)", "contact": "Hf2Cu"}, "name": "Hf₂Cu on GaN(0001)", "semiconductor": "GaN", "semiconductor_face": "(0001)", "contact": "Hf2Cu", "contact_structure": "relaxed from COD 1524980", "contact_space_group": "I4/mmm", "spin": "none, so any magnetic order is left out", "terminating_element": null, "segregated_element": null, "method": "Periodic cells of alternating semiconductor and contact, each with two interfaces and its own orientation of the contact, which takes the strain. The learned potential PET-MAD chose each cell's endings and arrangement. Our DFT code then relaxed all but the semiconductor's middle in r²SCAN (PAW, 480 eV). A barrier joins r²SCAN's Fermi level to the bulk's HSE06 band edges through the electrostatic potential in that middle, with spin–orbit coupling in the valence edge. It is the named face's, and the interface energy is the mean of that face's and the opposite one's. The interface energy is against the bulk semiconductor and the strained contact, whose strain energy is the learned potential's, at the chemical potentials given, which are in the middle of any range that is left free, and against the pure element for any added atoms. That with no reservoir has each cell at the potentials that favour it least, of those that the two crystals allow. A relaxation has settled once its forces are under 0.12 eV/Å and the next step promises under 0.03 eV, or once they are under 0.35 eV/Å and two steps have gained under 0.03 eV.", "check_against_measurements": {"summary": "This method failed its comparison with measurements on such contacts. Against published electron barriers of 13 contacts on GaN and AlN, it was 1.16 eV off (root mean square), though studies of n-type and p-type layers differ by more than that among themselves. Within one study, the difference between two contacts was 1.00 eV off, which is worse than the 0.42 eV of predicting none. AlGaN₂, BN, most compounds and interface energies are unchecked. That comparison came before the search was made to favour stoichiometric faces, and a rerun of most of its cases was still worse than predicting none. The calculated gaps of GaN and AlN are 3.15 and 5.61 eV, against a measured 3.43 (Liu et al., MRS Proceedings) and 6.02 (Physical Review B 82, 075208, 2010). So these values are this method's, and aren't known to be a real contact's.", "properties": {}}, "notes": ["on this polar face the barrier is rough, as the potential's slope in the semiconductor's middle is followed in a straight line to the face", "every interface is clean and at 0 K; the search lets the outer 3 to 4 Å of each crystal mix, which for a reactive metal can take up most or all of the contact, as that may be only 11 Å thick", "the search is short and can miss the lowest arrangement, and the barriers have no image lowering or band bending", "the k-mesh is shifted to leave out the zone's centre, so states at a band's very edge aren't sampled; a negative barrier means that the Fermi level lies in the band, and its size is rough", "VASP supplied the band edges' small steps from the k-mesh to the true extrema, and the spin–orbit shift", "in choosing the cells, any more or less N than a stoichiometric face has was priced at whichever end of the semiconductor's range of chemical potentials favours it least", "the search could add or remove outer atoms, so the element that meets the contact needn't be the one that usually ends this face"], "caution": "Some of these results are doubtful; see the notes after them.", "electron_barrier_eV": 1.71, "hole_barrier_eV": 1.45, "hse06_band_gap_eV": 3.15, "interface_energy_J_per_m2": -1.25, "interface_energy_with_no_reservoir_J_per_m2": -0.54, "values_are": "means over the cells", "cells_without_a_result": 0, "barrier_standard_error_eV": 0.27, "barrier_standard_error_is": "from the 0.27 eV by which such a contact's cells usually scatter", "chemical_potentials_against_the_elements_eV": {"Ga": -0.65, "N": -0.65, "Hf": -0.12, "Cu": -0.23}, "cells": [{"contact_face": "(101)", "contact_strains_percent": [0.9, -4.6], "area_angstrom2": 70.4, "formula": "Cu16Ga64Hf41N72", "electron_barrier_eV": 1.71, "hole_barrier_eV": 1.45, "interface_energy_J_per_m2": -1.25, "rough_electron_barrier_at_the_opposite_face_eV": -0.03, "depth_of_the_deepest_atom_whose_bonding_differs_from_the_bulks_angstrom": 5.2, "k_mesh": [4, 2, 1], "largest_force_eV_per_angstrom": 0.045, "relaxation_settled": true, "thickest_mixed_layer_angstrom": 3.2, "contact_atoms": 57, "contact_atoms_over_3.6_angstrom_from_the_semiconductors": 28, "structure_from_the_learned_potential": {"lattice_angstrom": [[6.377, 0.0, 0.0], [0.0, 11.045, 0.0], [-1.631, -0.066, 37.195]], "species": ["Hf", "Hf", "Hf", "Hf", "Cu", "Cu", "Cu", "Cu", "Hf", "N", "Hf", "N", "Hf", "Hf", "Hf", "Hf", "Hf", "Hf", "N", "N", "N", "N", "N", "N", "Ga", "Ga", "Ga", "Ga", "Ga", "Ga", "Ga", "Ga", "N", "N", "N", "N", "N", "N", "N", "N", "Ga", "Ga", "Ga", "Ga", "Ga", "Ga", "Ga", "Ga", "N", "N", "N", "N", "N", "N", "N", "N", "Ga", "Ga", "Ga", "Ga", "Ga", "Ga", "Ga", "Ga", "N", "N", "N", "N", "N", "N", "N", "N", "Ga", "Ga", "Ga", "Ga", "Ga", "Ga", "Ga", "Ga", "N", "N", "N", "N", "N", "N", "N", "N", "Ga", "Ga", "Ga", "Ga", "Ga", "Ga", "Ga", "Ga", "N", "N", "N", "N", "N", "N", "N", "N", "Ga", "Ga", "Ga", "Ga", "Ga", "Ga", "Ga", "Ga", "N", "N", "N", "N", "N", "N", "N", "N", "Ga", "Ga", "Ga", "Ga", "Ga", "Ga", "Ga", "Ga", "Ga", "Ga", "Ga", "Ga", "Ga", "N", "N", "N", "N", "Ga", "Ga", "Ga", "N", "N", "Hf", "N", "N", "N", "N", "Hf", "Hf", "Hf", "N", "Hf", "N", "N", "N", "Hf", "Hf", "Hf", "Hf", "N", "N", "Cu", "Cu", "Cu", "Cu", "Hf", "Hf", "Hf", "Hf", "Hf", "Hf", "Hf", "Hf", "Cu", "Cu", "Cu", "Cu", "Hf", "Hf", "Hf", "Hf", "Hf", "Hf", "Hf", "Hf", "Cu", "Cu", "Cu", "Cu", "Hf", "Hf", "Hf", "Hf"], "cartesian_positions_angstrom": [[1.635, 10.577, -15.042], [3.223, 5.31, -15.061], [0.042, 5.36, -15.017], [4.815, 10.545, -14.975], [1.743, 7.653, -14.391], [3.301, 1.727, -14.337], [6.327, 1.717, -14.338], [4.708, 7.652, -14.379], [1.615, 3.51, -12.989], [3.205, 4.855, -12.955], [4.838, 3.514, -12.942], [0.054, 4.942, -12.866], [0.054, 9.048, -12.621], [3.216, 9.092, -12.547], [1.609, 0.684, -12.361], [4.807, 0.638, -12.236], [4.758, 6.243, -12.187], [1.679, 6.305, -12.16], [1.633, 8.336, -10.948], [0.066, 0.031, -10.859], [3.143, 0.012, -10.859], [4.771, 2.62, -10.854], [1.61, 2.718, -10.836], [3.165, 5.718, -10.517], [6.324, 7.198, -10.098], [4.777, 9.866, -10.088], [0.02, 1.941, -10.035], [3.175, 1.908, -10.025], [4.784, 4.632, -10.007], [1.576, 10.057, -10.012], [1.554, 4.665, -9.985], [3.285, 7.538, -9.955], [4.8, 10.127, -8.172], [0.009, 7.36, -8.145], [0.005, 1.85, -8.135], [3.19, 1.835, -8.127], [1.594, 10.122, -8.13], [4.772, 4.584, -8.085], [1.599, 4.584, -8.069], [3.192, 7.415, -8.046], [3.186, 5.541, -7.45], [6.374, 0.012, -7.473], [3.203, 11.038, -7.473], [6.375, 5.516, -7.444], [4.783, 2.756, -7.435], [4.809, 8.295, -7.429], [1.58, 8.284, -7.429], [1.599, 2.756, -7.427], [0.001, 0.003, -5.542], [3.193, 11.04, -5.541], [1.596, 2.754, -5.508], [6.375, 5.525, -5.514], [4.783, 2.755, -5.513], [3.189, 5.528, -5.516], [1.588, 8.289, -5.51], [4.794, 8.291, -5.51], [4.788, 10.129, -4.857], [1.595, 10.129, -4.86], [6.378, 1.839, -4.853], [4.781, 4.605, -4.856], [3.191, 1.834, -4.854], [1.597, 4.606, -4.857], [6.379, 7.362, -4.848], [3.191, 7.367, -4.858], [4.783, 10.125, -2.917], [1.594, 10.125, -2.917], [6.377, 1.841, -2.917], [4.783, 4.602, -2.917], [3.188, 1.841, -2.917], [1.594, 4.602, -2.917], [6.377, 7.363, -2.917], [3.188, 7.363, -2.917], [0.0, 0.0, -2.277], [3.188, 11.045, -2.277], [1.594, 2.761, -2.277], [6.377, 5.522, -2.277], [4.783, 2.761, -2.277], [3.188, 5.522, -2.277], [1.594, 8.284, -2.277], [4.783, 8.284, -2.277], [0.0, 0.0, -0.32], [3.188, 11.045, -0.32], [1.594, 2.761, -0.32], [6.377, 5.522, -0.32], [4.783, 2.761, -0.32], [3.188, 5.522, -0.32], [1.594, 8.284, -0.32], [4.783, 8.284, -0.32], [4.783, 10.125, 0.32], [1.594, 10.125, 0.32], [6.377, 1.841, 0.32], [4.783, 4.602, 0.32], [3.188, 1.841, 0.32], [1.594, 4.602, 0.32], [6.377, 7.363, 0.32], [3.188, 7.363, 0.32], [4.783, 10.125, 2.277], [1.594, 10.125, 2.277], [6.377, 1.841, 2.277], [4.783, 4.602, 2.277], [3.188, 1.841, 2.277], [1.594, 4.602, 2.277], [6.377, 7.363, 2.277], [3.188, 7.363, 2.277], [0.0, 0.0, 2.917], [3.188, 11.045, 2.917], [1.594, 2.761, 2.917], [6.377, 5.522, 2.917], [4.783, 2.761, 2.917], [3.188, 5.522, 2.917], [1.594, 8.284, 2.917], [4.783, 8.284, 2.917], [-0.003, 0.041, 4.925], [3.187, 11.033, 4.985], [1.588, 2.728, 4.836], [6.374, 5.523, 4.836], [4.784, 2.727, 4.836], [3.186, 5.548, 4.828], [1.585, 8.277, 4.934], [4.786, 8.278, 4.932], [4.813, 10.146, 5.599], [1.56, 10.148, 5.591], [6.375, 1.907, 5.586], [4.772, 4.621, 5.479], [3.187, 1.877, 5.523], [1.6, 4.622, 5.48], [6.373, 7.295, 5.52], [3.186, 7.32, 5.517], [4.782, 8.522, 7.75], [1.584, 8.524, 7.742], [-0.006, 10.577, 8.241], [1.663, 3.618, 7.577], [4.714, 3.62, 7.577], [3.189, 2.343, 7.468], [-0.001, 2.414, 7.621], [6.372, 7.346, 7.551], [3.181, 7.389, 7.601], [3.205, 0.861, 8.617], [3.18, 5.916, 8.883], [6.37, 5.977, 8.872], [1.542, 4.796, 9.185], [4.819, 4.796, 9.184], [-0.002, 2.637, 9.746], [1.489, 1.424, 10.529], [4.875, 1.426, 10.525], [3.18, 6.651, 10.732], [-0.008, 6.66, 10.742], [1.602, 5.342, 11.349], [4.759, 5.343, 11.349], [3.18, 11.03, 11.155], [6.37, 3.793, 11.637], [-0.007, 10.988, 11.223], [3.181, 3.894, 11.865], [4.756, 9.55, 11.631], [1.61, 9.549, 11.631], [3.186, 8.118, 12.17], [-0.002, 8.092, 12.177], [1.611, 2.457, 12.473], [4.752, 2.457, 12.471], [3.181, 1.086, 12.861], [-0.009, 1.094, 12.917], [3.187, 4.564, 13.8], [-0.008, 4.549, 13.765], [1.577, 9.79, 13.785], [4.798, 9.793, 13.782], [4.784, 6.658, 14.584], [1.583, 6.656, 14.584], [3.183, 1.006, 14.912], [-0.002, 1.023, 14.925], [4.781, 3.445, 15.834], [-0.004, 8.963, 15.761], [1.591, 3.454, 15.837], [3.19, 8.956, 15.749], [4.767, 10.978, 16.914], [-0.019, 5.639, 16.627], [1.599, 10.967, 16.918], [3.196, 5.63, 16.588], [4.778, 7.48, 17.904], [-0.0, 1.95, 18.031], [1.595, 7.478, 17.865], [3.185, 1.956, 18.016], [4.786, 4.428, 18.808], [-0.008, 9.942, 18.881], [1.59, 4.435, 18.816], [3.196, 9.926, 18.869], [4.727, 0.701, 20.285], [-0.027, 6.231, 20.096], [1.646, 0.697, 20.271], [3.213, 6.218, 20.1], [4.783, 8.329, 20.909], [-0.006, 2.873, 20.986], [1.596, 8.324, 20.801], [3.192, 2.915, 20.96]]}, "structure_relaxed_in_r2scan": {"lattice_angstrom": [[6.377, 0.0, 0.0], [0.0, 11.045, 0.0], [-1.684, -0.235, 37.131]], "species": ["Hf", "Hf", "Hf", "Hf", "Cu", "Cu", "Cu", "Cu", "Hf", "N", "Hf", "N", "Hf", "Hf", "Hf", "Hf", "Hf", "Hf", "N", "N", "N", "N", "N", "N", "Ga", "Ga", "Ga", "Ga", "Ga", "Ga", "Ga", "Ga", "N", "N", "N", "N", "N", "N", "N", "N", "Ga", "Ga", "Ga", "Ga", "Ga", "Ga", "Ga", "Ga", "N", "N", "N", "N", "N", "N", "N", "N", "Ga", "Ga", "Ga", "Ga", "Ga", "Ga", "Ga", "Ga", "N", "N", "N", "N", "N", "N", "N", "N", "Ga", "Ga", "Ga", "Ga", "Ga", "Ga", "Ga", "Ga", "N", "N", "N", "N", "N", "N", "N", "N", "Ga", "Ga", "Ga", "Ga", "Ga", "Ga", "Ga", "Ga", "N", "N", "N", "N", "N", "N", "N", "N", "Ga", "Ga", "Ga", "Ga", "Ga", "Ga", "Ga", "Ga", "N", "N", "N", "N", "N", "N", "N", "N", "Ga", "Ga", "Ga", "Ga", "Ga", "Ga", "Ga", "Ga", "Ga", "Ga", "Ga", "Ga", "Ga", "N", "N", "N", "N", "Ga", "Ga", "Ga", "N", "N", "Hf", "N", "N", "N", "N", "Hf", "Hf", "Hf", "N", "Hf", "N", "N", "N", "Hf", "Hf", "Hf", "Hf", "N", "N", "Cu", "Cu", "Cu", "Cu", "Hf", "Hf", "Hf", "Hf", "Hf", "Hf", "Hf", "Hf", "Cu", "Cu", "Cu", "Cu", "Hf", "Hf", "Hf", "Hf", "Hf", "Hf", "Hf", "Hf", "Cu", "Cu", "Cu", "Cu", "Hf", "Hf", "Hf", "Hf"], "cartesian_positions_angstrom": [[1.678, 10.644, -15.126], [3.264, 5.385, -14.994], [0.073, 5.444, -14.934], [4.858, 10.632, -15.004], [1.836, 7.698, -14.399], [3.356, 1.764, -14.306], [6.334, 1.761, -14.316], [4.715, 7.725, -14.357], [1.639, 3.521, -13.034], [3.224, 4.868, -12.888], [4.866, 3.525, -12.91], [0.108, 4.967, -12.768], [0.102, 9.081, -12.703], [3.241, 9.108, -12.475], [1.633, 0.705, -12.401], [4.834, 0.634, -12.098], [4.773, 6.276, -12.159], [1.716, 6.331, -12.11], [1.435, 8.354, -10.96], [0.18, 0.187, -10.885], [3.089, 0.118, -10.868], [4.778, 2.624, -10.792], [1.616, 2.853, -10.771], [3.109, 5.773, -10.476], [6.307, 7.159, -10.076], [4.672, 9.671, -10.155], [0.058, 1.982, -10.025], [3.149, 1.95, -10.025], [4.766, 4.64, -10.059], [1.558, 10.089, -10.059], [1.489, 4.706, -9.97], [3.273, 7.593, -9.945], [4.802, 10.089, -8.205], [0.009, 7.352, -8.102], [0.006, 1.849, -8.101], [3.185, 1.832, -8.101], [1.592, 10.119, -8.143], [4.768, 4.586, -8.103], [1.586, 4.583, -8.036], [3.182, 7.406, -8.01], [3.181, 5.536, -7.47], [6.364, -0.004, -7.511], [3.211, 11.021, -7.51], [6.363, 5.512, -7.435], [4.78, 2.758, -7.449], [4.804, 8.284, -7.425], [1.575, 8.285, -7.434], [1.598, 2.751, -7.42], [-0.003, -0.003, -5.549], [3.195, 11.034, -5.55], [1.596, 2.752, -5.49], [6.369, 5.521, -5.496], [4.782, 2.757, -5.509], [3.188, 5.525, -5.51], [1.585, 8.291, -5.497], [4.792, 8.289, -5.493], [4.786, 10.128, -4.864], [1.593, 10.131, -4.871], [6.374, 1.833, -4.864], [4.774, 4.602, -4.858], [3.192, 1.828, -4.864], [1.596, 4.603, -4.861], [6.377, 7.362, -4.851], [3.187, 7.365, -4.865], [4.783, 10.125, -2.917], [1.594, 10.125, -2.917], [6.377, 1.841, -2.917], [4.783, 4.602, -2.917], [3.188, 1.841, -2.917], [1.594, 4.602, -2.917], [6.377, 7.363, -2.917], [3.188, 7.363, -2.917], [0.0, 0.0, -2.277], [3.188, 11.045, -2.277], [1.594, 2.761, -2.277], [6.377, 5.522, -2.277], [4.783, 2.761, -2.277], [3.188, 5.522, -2.277], [1.594, 8.284, -2.277], [4.783, 8.284, -2.277], [0.0, 0.0, -0.32], [3.188, 11.045, -0.32], [1.594, 2.761, -0.32], [6.377, 5.522, -0.32], [4.783, 2.761, -0.32], [3.188, 5.522, -0.32], [1.594, 8.284, -0.32], [4.783, 8.284, -0.32], [4.783, 10.125, 0.32], [1.594, 10.125, 0.32], [6.377, 1.841, 0.32], [4.783, 4.602, 0.32], [3.188, 1.841, 0.32], [1.594, 4.602, 0.32], [6.377, 7.363, 0.32], [3.188, 7.363, 0.32], [4.783, 10.125, 2.277], [1.594, 10.125, 2.277], [6.377, 1.841, 2.277], [4.783, 4.602, 2.277], [3.188, 1.841, 2.277], [1.594, 4.602, 2.277], [6.377, 7.363, 2.277], [3.188, 7.363, 2.277], [0.0, 0.0, 2.917], [3.188, 11.045, 2.917], [1.594, 2.761, 2.917], [6.377, 5.522, 2.917], [4.783, 2.761, 2.917], [3.188, 5.522, 2.917], [1.594, 8.284, 2.917], [4.783, 8.284, 2.917], [0.025, 0.046, 4.931], [3.197, 11.053, 4.95], [1.588, 2.751, 4.822], [6.376, 5.528, 4.817], [4.799, 2.735, 4.82], [3.194, 5.55, 4.809], [1.588, 8.251, 4.89], [4.78, 8.298, 4.911], [4.82, 10.165, 5.686], [1.592, 10.121, 5.549], [6.385, 1.92, 5.621], [4.777, 4.631, 5.468], [3.19, 1.901, 5.508], [1.606, 4.646, 5.481], [6.346, 7.303, 5.524], [3.203, 7.321, 5.537], [4.731, 8.36, 8.047], [1.528, 8.585, 7.63], [-0.813, 10.565, 8.28], [1.666, 3.65, 7.576], [4.73, 3.676, 7.572], [3.19, 2.41, 7.442], [0.012, 2.519, 7.623], [6.378, 7.327, 7.512], [3.115, 7.344, 7.566], [3.49, 0.926, 8.512], [3.145, 5.884, 8.87], [6.39, 5.965, 8.85], [1.524, 4.744, 9.223], [4.822, 4.79, 9.196], [0.023, 2.741, 9.745], [1.481, 1.476, 10.54], [4.865, 1.546, 10.565], [3.173, 6.653, 10.685], [-0.006, 6.667, 10.696], [1.598, 5.374, 11.395], [4.756, 5.38, 11.368], [3.168, 11.13, 11.117], [6.373, 3.829, 11.744], [-0.017, 11.032, 11.155], [3.178, 3.93, 11.94], [4.742, 9.642, 11.656], [1.6, 9.633, 11.588], [3.172, 8.146, 12.056], [-0.015, 8.092, 12.096], [1.597, 2.475, 12.508], [4.76, 2.485, 12.5], [3.176, 1.092, 12.886], [-0.013, 1.059, 12.932], [3.184, 4.617, 13.822], [-0.013, 4.629, 13.727], [1.566, 9.793, 13.751], [4.784, 9.813, 13.753], [4.772, 6.753, 14.493], [1.582, 6.755, 14.49], [3.175, 1.044, 14.922], [-0.004, 1.038, 14.933], [4.782, 3.427, 15.804], [-0.014, 8.957, 15.791], [1.581, 3.449, 15.81], [3.18, 8.959, 15.778], [4.756, 11.002, 16.873], [-0.041, 5.612, 16.434], [1.603, 10.99, 16.882], [3.208, 5.593, 16.389], [4.762, 7.398, 17.843], [-0.004, 1.936, 17.987], [1.587, 7.385, 17.777], [3.179, 1.956, 17.97], [4.782, 4.372, 18.755], [-0.015, 9.836, 18.807], [1.577, 4.397, 18.788], [3.187, 9.839, 18.814], [4.719, 0.646, 20.207], [-0.076, 6.139, 20.124], [1.633, 0.659, 20.179], [3.247, 6.121, 20.113], [4.77, 8.247, 20.849], [-0.024, 2.827, 20.935], [1.598, 8.206, 20.68], [3.178, 2.84, 20.908]]}}], "notes_on_the_results": {"notes": ["in cell 1 one or more of the contact's atoms have at least four N neighbours, as in their nitride, which the mixed layer's thickness can miss; the barrier is that of this reacted interface", "in cell 1 the two interfaces together hold much more N than the semiconductor's formula gives, as the search could add and remove atoms; a real contact with less N to draw on could have another barrier", "in its cell the two crystals have mixed, so the interface isn't abrupt: the barrier there is that of the mixed layer found, and not of the contact's own crystal and face, and the interface energy includes the heat of that reaction, as far as this thin cell and short search let it go", "the search could add or remove atoms at the chemical potentials given, as if from a reservoir, and the interface energy includes what that gained; had the two crystals been their only source, with pure elements left over, the same cells would give −0.54 J/m², or less if those elements reacted in turn"]}, "run_times": ["structure search with the learned potential PET-MAD (193 atoms): 687 s on 16 vCPUs (Intel Xeon).", "r²SCAN relaxation in our DFT code (193 atoms): 924 s on 16 vCPUs (AMD EPYC).", "r²SCAN single point in our DFT code (193 atoms): 1,459 s on 16 vCPUs (AMD EPYC)."]}